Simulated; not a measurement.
{"what": "Decomposition of CH3CHNH in the gas", "formula": "C2H5N", "about": "The first step by which one uncharged molecule falls into two, in the gas, which competes with atomic layer deposition. Routes of several steps, chains of radicals, reactions between molecules and those on surfaces weren't searched, and any of them can be far faster. The molecule is a precursor, a co-reactant or a possible by-product of a cycle that deposits a conductor, and may never have been made. Formulas show which atoms are joined, and no multiple bonds.", "method": {"program": "The DFT code, in Gaussian basis sets, with all electrons and scalar relativity (X2C), but for the values that are marked as in plane waves.", "search": "The learned potential OrbMol-v2 searched each species' shapes, conformers and spins. It also ranked the breaking of every bond outside a ring, and the usual eliminations, in which an atom or group moves through a ring of up to six to another that then leaves. It sought the saddles of up to six with low products. DFT followed the loss of each ligand from a metal, and what the potential found likeliest of the rest. Retro-ene steps, those that break two bonds of a ring, and most within one alkyl group weren't searched.", "structures": "The lowest few forms of each low spin, and the saddles, were relaxed in PBE0-D3(BJ), which also gave the harmonic vibrations. That used x2c-TZVPPall on C and H, and the energies' basis on other atoms.", "energies": "Single points on those structures, each with a search for lower electronic states, in x2c-TZVPPall (quadruple zeta from K on) with added diffuse functions, and with no counterpoise correction. Open shells are unrestricted, and so is a singlet where that lowers it. Each species has the spin that is lowest in ωB97M-V, which is the main method, and a saddle has the molecule's. ωB97M(2) is a double hybrid, which can fail badly for a partly filled d shell.", "CCSD(T)": "On restricted Hartree–Fock orbitals, in x2c-TZVPPall, plus MP2's change on going to x2c-QZVPPall with added diffuse functions. Hf to Hg instead have cc-pwCVTZ-PP and cc-pwCVQZ-PP, with core potentials. The valence is correlated, with any shells just under it. It isn't extrapolated to a complete basis.", "plane_waves": "Four functionals that are used on metals' surfaces are shown for comparison, and enter no rate. They are PAW single points on the same structures and spins, with 10 Å or more between periodic images, and cutoffs centred on 510 or 570 eV. RPBE has no dispersion, and optB88-vdW is close kin to rev-vdW-DF2, so their agreement shows little.", "thermal_terms": "An ideal gas of rigid rotors with unscaled harmonic vibrations, in one conformer. The entropy of modes under about 100 cm⁻¹ is damped by Grimme's formula. All the methods share these terms, and the spin–orbit shift.", "charges_and_bond_orders": "Intrinsic charges come from the DFT code's own form of intrinsic atomic orbitals, and bond orders are Wiberg–Mayer indices in similar orbitals.", "rates": "A channel with a saddle has transition-state theory's rate, with no tunnelling. One without is a rough ceiling, as no path was calculated: the equilibrium constant, times the rate at which its products would rejoin at every collision of hard spheres 5 Å across. That ceiling and kT/h cap every channel. A barrier to rejoining, a change of spin or the need to line up can make the real rate lower by powers of ten. Each is then slowed to 100 Pa of N2 by Lindemann and Hinshelwood's formula, with strong collisions and harmonic states. They're forward rates alone, and an error of 10 kJ/mol changes one 8-fold at 300 °C. The shared entropies' error can be tenfold too, and isn't in the spread."}, "check_against_measurements": "On 36 measured main-group bond enthalpies (nearly all to H, halogens or alkyls, and none of them to Ga or In), ωB97M-V is off by a mean of 10 kJ/mol (3.1%), and passes the marks that were set beforehand. A check on 9 measured activation energies (of β-hydride elimination from alkyls of B, Al and Ga, and of the decay of SiH4, Si2H6 and GeH4) missed its marks, as only 5 gave a saddle in PBE0. With ωB97M-V added for such saddles, 9 of the same cases give one, and ωB97M-V is off by a mean of 10 kJ/mol (6.3%), and most on Si2H6, whose saddle lies under its products. Its changes between like molecules are 83% off, and too few are clear for a verdict. Against 5 measured rates of silanes' and aluminium alkyls' eliminations at high pressure, the rates were off by a mean factor of 18.1 in ωB97M-V, 19.8 in PBE0-D3(BJ) and 86.0 in r²SCAN-D4. As free-energy barriers, in ωB97M-V, 8 differences between them of over 0.2 eV (0.68 on average) were 29% off, and 100% had the right sign. So ωB97M-V missed our pass mark (tenfold, with differences under 50% off and 85% right in sign). No transition metal's rate was checked, nor the slowing at low pressure.", "searched": {"starts_of_the_molecule": 32, "channels_ranked_by_the_learned_potential": 6, "saddles_sought": 1, "saddles_that_it_found": 1}, "doubts": ["A molecule with a ring or a multiple bond often falls apart fastest by a shift of hydrogen, a retro-ene step or its ring's opening, which the total lacks."], "channels": [{"reaction": "CH3CHNH → CH3CHN + H", "how": "a covalent bond breaks", "products_less_the_molecule": {"enthalpy_at_298_K_kJ_per_mol": {"ωB97M-V": 375.2, "PBE0-D3(BJ)": 363.0, "r²SCAN-D4": 356.8, "ωB97M(2)": 377.2, "CCSD(T)": 375.0}, "agreement": "They agree on its sign, and span 20 kJ/mol, or 5% of ωB97M-V's.", "the_same_in_plane_waves": {"rev-vdW-DF2": 375.1, "r²SCAN+rVV10": 356.8, "optB88-vdW": 368.7, "RPBE": 350.7}, "PBE0-D3(BJ)_entropy_at_298_K_and_1_bar_J_per_mol_K": 120}, "ceiling_on_the_forward_rate_at_300_°C": {"log10_per_s_in_100_Pa_of_N2": {"ωB97M-V": -17.4, "PBE0-D3(BJ)": -16.3, "r²SCAN-D4": -15.8, "ωB97M(2)": -17.5, "CCSD(T)": -17.3}, "in_ωB97M-V": {"at_high_pressure": {"log10_per_s": -17.2, "Arrhenius_energy_kJ_per_mol": 377, "log10_of_the_prefactor_per_s": 17.1}, "log10_of_the_share_of_10_Pa_of_this_reactant_that_this_step_alone_would_split_at_equilibrium": -11.9}}}, {"reaction": "CH3CHNH → CH2CHNH + H", "how": "a covalent bond breaks", "products_less_the_molecule": {"enthalpy_at_298_K_kJ_per_mol": {"ωB97M-V": 382.8, "PBE0-D3(BJ)": 367.3, "r²SCAN-D4": 359.0, "ωB97M(2)": 387.3, "CCSD(T)": 384.1}, "agreement": "They agree on its sign, and span 28 kJ/mol, or 7% of ωB97M-V's.", "the_same_in_plane_waves": {"rev-vdW-DF2": 376.5, "r²SCAN+rVV10": 359.1, "optB88-vdW": 371.7, "RPBE": 355.4}, "PBE0-D3(BJ)_entropy_at_298_K_and_1_bar_J_per_mol_K": 112}, "ceiling_on_the_forward_rate_at_300_°C": {"log10_per_s_in_100_Pa_of_N2": {"ωB97M-V": -18.3, "PBE0-D3(BJ)": -17.0, "r²SCAN-D4": -16.2, "ωB97M(2)": -18.8, "CCSD(T)": -18.5}, "in_ωB97M-V": {"at_high_pressure": {"log10_per_s": -18.3, "Arrhenius_energy_kJ_per_mol": 385, "log10_of_the_prefactor_per_s": 16.8}, "log10_of_the_share_of_10_Pa_of_this_reactant_that_this_step_alone_would_split_at_equilibrium": -12.4}}}, {"reaction": "CH3CHNH → CH3CN + H2", "how": "H moves from C to H through a ring of 4 atoms, and the bond between that H and N breaks", "products_less_the_molecule": {"enthalpy_at_298_K_kJ_per_mol": {"ωB97M-V": 41.6, "PBE0-D3(BJ)": 59.1, "r²SCAN-D4": 46.6, "ωB97M(2)": 33.7, "CCSD(T)": 33.4}, "agreement": "They agree on its sign, and span 26 kJ/mol, or 62% of ωB97M-V's.", "the_same_in_plane_waves": {"rev-vdW-DF2": 38.5, "r²SCAN+rVV10": 47.1, "optB88-vdW": 32.9, "RPBE": 28.8}, "PBE0-D3(BJ)_entropy_at_298_K_and_1_bar_J_per_mol_K": 111}, "saddle": {"notes": "It's the lowest of 24 tries with the learned potential, refined in PBE0-D3(BJ). It was followed downhill to both sides in PBE0-D3(BJ).", "over_the_molecule": {"enthalpy_at_298_K_kJ_per_mol": {"ωB97M-V": 388.0, "PBE0-D3(BJ)": 377.5, "r²SCAN-D4": 366.2, "ωB97M(2)": 390.1, "CCSD(T)": 388.1}, "agreement": "They agree on its sign, and span 24 kJ/mol, or 6% of ωB97M-V's.", "the_same_in_plane_waves": {"rev-vdW-DF2": 352.6, "r²SCAN+rVV10": 365.8, "optB88-vdW": 358.6, "RPBE": 350.4}, "PBE0-D3(BJ)_entropy_at_298_K_and_1_bar_J_per_mol_K": 4}, "in_PBE0-D3(BJ)": {"imaginary_wavenumber_cm⁻¹": 2271, "breaking": [{"bond": "C–H", "length_Å": 1.53, "PBE0_order": 0.31}, {"bond": "N–H", "length_Å": 1.382, "PBE0_order": 0.19}], "forming": [{"bond": "H–H", "length_Å": 1.108, "PBE0_order": 0.21}], "atoms_Å": "C 0.000 0.000 0.000; H 0.087 0.659 -0.866; H 0.190 -1.032 -0.295; H 0.724 0.287 0.763; C -1.372 0.135 0.524; H -1.305 -0.837 1.704; N -2.452 0.675 0.395; H -2.184 -0.236 1.398"}}, "forward_rate_at_300_°C": {"log10_per_s_in_100_Pa_of_N2": {"ωB97M-V": -22.0, "PBE0-D3(BJ)": -21.1, "r²SCAN-D4": -20.1, "ωB97M(2)": -22.2, "CCSD(T)": -22.0}, "in_ωB97M-V": {"at_high_pressure": {"log10_per_s": -22.0, "Arrhenius_energy_kJ_per_mol": 394, "log10_of_the_prefactor_per_s": 13.9}, "log10_of_the_share_of_10_Pa_of_this_reactant_that_this_step_alone_would_split_at_equilibrium": 0.0}}}], "these_channels_together": {"conditions": "10 Pa of the vapour in 100 Pa of N2. In ωB97M-V at 300 °C the fastest is CH3CHNH → CH3CHN + H, which has only a ceiling. It's for single molecules, with no oligomer counted.", "fastest_of_them_at_300_°C": "the same in every method", "log10_of_the_ceiling_on_the_forward_rate_per_s": {"100 °C": {"ωB97M-V": -35.6, "PBE0-D3(BJ)": -33.9, "r²SCAN-D4": -33.0, "ωB97M(2)": -35.9, "CCSD(T)": -35.6}, "200 °C": {"ωB97M-V": -24.5, "PBE0-D3(BJ)": -23.2, "r²SCAN-D4": -22.5, "ωB97M(2)": -24.8, "CCSD(T)": -24.5}, "300 °C": {"ωB97M-V": -17.3, "PBE0-D3(BJ)": -16.2, "r²SCAN-D4": -15.6, "ωB97M(2)": -17.5, "CCSD(T)": -17.3}, "400 °C": {"ωB97M-V": -12.3, "PBE0-D3(BJ)": -11.4, "r²SCAN-D4": -10.9, "ωB97M(2)": -12.4, "CCSD(T)": -12.3}}, "spread_across_methods_in_powers_of_ten": {"100 °C": 2.9, "200 °C": 2.3, "300 °C": 1.9, "400 °C": 1.6}, "°C_at_which_the_ceiling_on_the_forward_rate_reaches_0.01_per_s": {"ωB97M-V": 800, "PBE0-D3(BJ)": 765, "r²SCAN-D4": 750, "ωB97M(2)": "over 800", "CCSD(T)": 800}, "°C_at_which_CH3CHNH → CH3CHN + H_alone_would_split_1%_of_10_Pa_of_its_reactant_at_equilibrium": {"ωB97M-V": "over 800", "PBE0-D3(BJ)": "over 800", "r²SCAN-D4": "over 800", "ωB97M(2)": "over 800", "CCSD(T)": "over 800"}}, "species": [{"species": "CH3CHNH", "spin_in_ωB97M-V": "singlet", "in_PBE0-D3(BJ)": {"bond_lengths_Å": {"C–H": [1.09, 1.1], "C–C": [1.49], "C–N": [1.26], "N–H": [1.02]}, "dipole_moment_D": 2.07, "highest_filled_level_eV": -7.61, "orbital_gap_eV": 7.45, "zero_point_energy_kJ_per_mol": 180.3, "entropy_at_298_K_J_per_mol_K": 262, "atoms_Å": "C 0.000 0.000 0.000; H -0.196 0.709 -0.802; H 0.293 -0.963 -0.427; H 0.846 0.348 0.598; C -1.206 -0.160 0.856; H -1.104 -0.860 1.696; N -2.277 0.471 0.626; H -2.992 0.237 1.311"}}, {"species": "CH3CHN", "spin_in_ωB97M-V": "doublet", "in_PBE0-D3(BJ)": {"bond_lengths_Å": {"C–H": [1.09, 1.1], "C–C": [1.5], "C–N": [1.24]}, "atoms_Å": "C 0.000 0.000 0.000; H 1.041 0.235 0.211; H -0.497 -0.307 0.922; H -0.049 -0.838 -0.698; C -0.705 1.189 -0.585; H -1.769 1.067 -0.838; N -0.176 2.291 -0.800"}}, {"species": "H", "spin_in_ωB97M-V": "doublet"}, {"species": "CH2CHNH", "spin_in_ωB97M-V": "doublet", "in_PBE0-D3(BJ)": {"bond_lengths_Å": {"C–H": [1.08, 1.09], "C–C": [1.39], "C–N": [1.31], "N–H": [1.02]}, "atoms_Å": "C 0.000 0.000 0.000; H -0.275 -0.179 -1.031; H 0.698 0.793 0.231; C -0.551 -0.794 1.003; H -0.250 -0.586 2.034; N -1.394 -1.749 0.711; H -1.694 -2.225 1.560"}}, {"species": "CH3CN", "spin_in_ωB97M-V": "singlet", "in_PBE0-D3(BJ)": {"bond_lengths_Å": {"C–H": [1.09], "C–C": [1.45], "C–N": [1.15]}, "atoms_Å": "C 0.000 0.000 0.000; H 0.787 0.729 0.194; H -0.130 -0.622 0.886; H 0.305 -0.633 -0.834; C -1.240 0.679 -0.318; N -2.223 1.217 -0.570"}}, {"species": "H2", "spin_in_ωB97M-V": "singlet", "in_PBE0-D3(BJ)": {"bond_lengths_Å": {"H–H": [0.74]}, "atoms_Å": "H 0.000 0.000 0.000; H -0.017 0.678 -0.309"}}], "relaxed_again_in_plane_waves": {"method": "From the same search, relaxed in rev-vdW-DF2 with the spin held, and with vibrations by finite differences. Its entropy is harmonic, at 1 bar, with softer modes raised to 50 cm⁻¹.", "species": [{"species": "CH3CHNH", "in_rev-vdW-DF2": {"spin": "singlet", "entropy_at_298_K_J_per_mol_K": 263, "wavenumbers_cm⁻¹_(imaginary_as_negative)": "186 480 656 904 1026 1037 1079 1234 1338 1381 1418 1424 1666 2889 2940 2989 3047 3334"}}]}, "run_times": ["search over shapes, conformers and spins, with the learned potential OrbMol-v2, 5 runs (2 to 8 atoms): 13 to 20 s each on 4 vCPUs (AMD EPYC).", "rev-vdW-DF2 relaxations and vibrations in plane waves, in the DFT code (8 atoms): 523 s on 8 vCPUs (AMD EPYC).", "single points in four functionals in plane waves, in the DFT code, 8 runs (1 to 8 atoms): 44 to 130 s each on 8 vCPUs (AMD EPYC).", "PBE0-D3(BJ) relaxations and vibrations, in the DFT code, 6 runs (1 to 8 atoms): 3 to 58 s each on 4 vCPUs (AMD EPYC).", "single points in four functionals, with PBE0's charges and bond orders, in the DFT code, 7 runs (1 to 8 atoms): 4 to 34 s each on 4 vCPUs (AMD EPYC).", "survey of the ways to fall apart, with the learned potential OrbMol-v2 (8 atoms): 27 s on 4 vCPUs (AMD EPYC).", "CCSD(T) in a triple-zeta basis, and MP2 in a quadruple-zeta one, in the DFT code, 2 runs (8 atoms): 12 to 15 s each on 8 vCPUs (AMD EPYC).", "CCSD(T) in a triple-zeta basis, and MP2 in a quadruple-zeta one, in the DFT code, 5 runs (1 to 7 atoms): 2 to 24 s each on 4 vCPUs (AMD EPYC).", "search for a saddle point, with the learned potential OrbMol-v2 (8 atoms): 78 s on 4 vCPUs (Intel Xeon).", "PBE0-D3(BJ) saddle search and vibrations, in the DFT code (8 atoms): 44 s on 4 vCPUs (AMD EPYC)."]}